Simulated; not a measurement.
{"subject": "A step of wet etching: the Si–N bond of Si(NH₂)₂(OH)–NHSiH₃, attacked in water by water, helped by HF, with 3 further water molecules", "context": "The cluster is a free molecule that stands for one site of silicon nitride, with no lattice to hold it. The etchant is met in dilute HF. Clusters and etchants are crossed systematically, so this needn't be a workable etch, and one step's rate isn't a film's etch rate.", "cluster_smiles": "N[Si:1](N)(O)[NH:2][SiH3]", "etchant_smiles": "[OH2:3].F", "numbered_atoms": "1 is the centre, 2 leaves it, and 3 or an atom like it attacks. Protons on N, O, S and halogens are free to move, so the names are of the starting forms.", "total_charge": 0, "method": {"search": "A learned potential (OrbMol-v2), with a correction for the solvent that we fitted to DFT, searched at random for the complexes, intermediates and saddles, with protons passing directly or by way of the other molecules. It kept only paths on which the named etchant breaks the named bond, though a water may bind the centre too, and which leave the cluster's other bonds whole. So an attack by another of the molecules, on another bond or on a capping group may be faster. Most of that search ran on a quicker network that we taught to copy the potential, which then refined the lowest. All structures are closed shells, so no path by way of radicals, or of the solid's own electrons and holes, was searched.", "structures_and_vibrations": "B3LYP-D4 in PySCF, in a C-PCM continuum of water with SMD's radii (but at least 2 Å for metals), then converged the lowest candidates, followed each saddle downhill to both its ends by relaxations in short steps, and gave the vibrations, by differences of its forces. Its basis is def2-SVP on H to F, and def2-TZVP on heavier atoms without the main groups' f functions, with diffuse functions on N, chalcogens and halogens. Every structure, vibration and energy here is from DFT or beyond. ", "energies": "Final energies are single points by PySCF, in the def2-TZVPD basis with density fitting, in SMD's continuum of water at 25 °C, with SMD18's radii for Br and I and at least 2 Å for each metal. Elements past Kr have def2's scalar-relativistic core potentials, and there is no other relativity, no spin–orbit coupling and no counterpoise correction. The second continuum is C-PCM, with 1.2 times the van der Waals radii (1.32 Å for H, and at least 2.4 Å for metals) and no surface tensions. The values in a vacuum are on the same structures. There most ions with two or more negative charges don't bind their last electrons, which only the basis holds in. CCSD(T) is a composite estimate of its basis limit in a vacuum, with ωB97M-V's solvation energy added: Hartree–Fock in quadruple zeta, MP2's correlation extrapolated from triple and quadruple zeta (both by PySCF), and Psi4's DLPNO-CCSD(T) less its local MP2 in triple zeta, with its normal cut-offs, but for a tight one on pairs and looser ones on triples. The bases are jun-cc-pV(n+d)Z for H, B to F and Al to Cl, cc-pwCVnZ for the d block, and aug-cc-pwCVnZ less its highest diffuse shell for the heavier p block, with core potentials from Cu on. The d block's outer cores and the heavier p block's d shells are correlated, and other cores are frozen. On 14 small reactions of ours, the local approximation was 0.014 eV (0.6% of their mean size) from canonical CCSD(T) on average, and at most 0.04 eV (3%), and bound every complex a little too weakly.", "charges_and_bond_orders": "Charges, Wiberg's bond orders (both in intrinsic atomic orbitals) and frontier levels are ωB97M-V's in SMD. Atoms are numbered by their lines in that point's own structure, and angles are in degrees.", "free_energies": "A free energy adds to each method's energy the zero-point and thermal terms of a rigid rotor and harmonic oscillator, with Grimme's free-rotor entropy for soft modes, at 1 mol/L. Each state is the lowest arrangement that was found for it, with no symmetry number or entropy of conformers, so values are for one bond. Changes of conformer and of hydrogen bonds, the moves of protons away from an intermediate's centre or within the reactants' and products' complexes, and a metal's uptake of water are all taken to be fast.", "barriers_and_rates": "The barrier is the largest rise in free energy along the path, from the separate reactants, their complex, or any intermediate that is reached before that rise's top. B3LYP-D4, with estimated thermal terms, judges which minima off the path are so reached. But where such a minimum seemed deep enough to raise the barrier, and its way in lay within about 30 kJ/mol of that top, ωB97M-V at 25 °C settles it for all methods. Every method's barrier is along the path that is lowest by ωB97M-V, which needn't be its own lowest. Rates are Eyring's, with no tunnelling or recrossing. The continuum is that of pure water at 25 °C at every temperature, which is a rough stand-in for a hot or concentrated bath, and its own entropy is counted in the energy. Bringing molecules together costs a gas's entropy here, so a barrier from the separate reactants probably grows too fast with temperature, by roughly 15 kJ/mol in 100 K, and these rates give no reliable activation energy."}, "known_errors": "These calculations missed their check against measurements, in every method. On 31 measured rates of molecules in water, ωB97M-V's barriers are 13 kJ/mol (17%) off on average, which is over a hundredfold in rate. It orders 49 of 53 clearly different pairs of molecules' rates rightly, but its differences are about as far off as the measured ones are large. Against 19 etch rates of Si, Ge and their compounds, each taken as one site's barrier, it's 27 kJ/mol (30%) off, and orders only 16 of 21 clear pairs rightly, so it doesn't predict selectivities. Its 22 activation energies are 30 kJ/mol (51%) too low on average. No molecule tested an oxidation, fluoride's attack on Si, or any bond of Si or Ge but Si–O, and nothing tested HfO₂, ZrO₂, a low-k film or any III–V compound but AlN. For Si–N bonds, ωB97M-V's barriers are 38 kJ/mol (40%) too low on average against six etch rates of silicon nitride, and they wrongly make it faster than silica in dilute HF. Water's own path also runs in such a bath, so a barrier above water's doesn't mean that this etchant slows the step. In our own tests, three new searches in place of the one, with an earlier and less thorough way of following them up, moved 102 barriers by 4 kJ/mol (6%) on average, 13 of them by over 10, and by at most 26. Converging and vibrating the structures again in a triple-zeta basis on every atom moved 21 smaller cases' barriers by 1.2 kJ/mol (1.4%) on average, and by at most 4. The forces leave out the grid's response. Adding it, on a finer grid, moved 34 structures' free energies by 0.3 kJ/mol on average (0.4% of a typical barrier), and by at most 3.", "separate_reactants": {"about": "The zero of every level is the cluster alone at 1 mol/L, and the etchant together with its waters at 1 mol/L, each in the continuum.", "cluster": {"centre": "Si2", "centre's_charge": 1.8, "centre's_neighbours": [{"atoms": "Si2–N5", "group": "NH(Si), which leaves", "length_ang": 1.723, "bond_order": 0.75, "charge": -1.21, "hydrogen_bonds_accepted": 0}, {"atoms": "Si2–N1", "group": "NH₂", "length_ang": 1.705, "bond_order": 0.84, "charge": -1.05, "hydrogen_bonds_accepted": 0, "angle_from_the_leaving_atom": 107}, {"atoms": "Si2–N3", "group": "NH₂", "length_ang": 1.713, "bond_order": 0.81, "charge": -1.06, "hydrogen_bonds_accepted": 0, "angle_from_the_leaving_atom": 121}, {"atoms": "Si2–O4", "group": "OH", "length_ang": 1.667, "bond_order": 0.7, "charge": -0.92, "hydrogen_bonds_accepted": 0, "angle_from_the_leaving_atom": 100}], "highest_filled_eV": -9.376, "lowest_empty_eV": 0.776}, "etchant_with_its_waters": {"molecules": "HF + 4 H₂O", "highest_filled_eV": -11.544, "imaginary_modes_counted_as_real_per_cm": ["13i"]}}, "mechanism": "associative: the centre takes a new group, and the bond breaks afterwards", "lowest_path_found": [{"point": "the reactants' complex", "molecules": "Si₂H₁₀N₃O⁺ + F⁻ + 4 H₂O", "free_energy_at_25_C_kJ_per_mol": {"ωB97M-V": 0.6, "PBE0-D3(BJ)": -7.8, "r²SCAN-D4": -9.7, "LC-ωPBE-D3(BJ)": -3.2, "ωB97M-V in C-PCM": 9.4}, "energy_without_thermal_terms_by_ωB97M-V_kJ_per_mol": -69.7, "centre": "Si2", "centre's_charge": 1.83, "centre's_neighbours": [{"atoms": "Si2–N5", "group": "NH(Si), which leaves", "length_ang": 1.693, "bond_order": 0.84, "charge": -1.19, "hydrogen_bonds_accepted": 0}, {"atoms": "Si2–N1", "group": "NH₂", "length_ang": 1.71, "bond_order": 0.82, "charge": -1.02, "hydrogen_bonds_accepted": 1, "angle_from_the_leaving_atom": 111}, {"atoms": "Si2–N3", "group": "NH₃", "length_ang": 1.822, "bond_order": 0.57, "charge": -0.82, "hydrogen_bonds_accepted": 0, "angle_from_the_leaving_atom": 112}, {"atoms": "Si2–O4", "group": "OH", "length_ang": 1.624, "bond_order": 0.81, "charge": -0.92, "hydrogen_bonds_accepted": 0, "angle_from_the_leaving_atom": 107}]}, {"point": "saddle 1", "what": "Between the two ends of its descents, Si2–O9 forms.", "unstable_mode_per_cm": "104i", "that_mode_mostly_changes": ["Si2–O9"], "free_energy_at_25_C_kJ_per_mol": {"ωB97M-V": 17.5, "PBE0-D3(BJ)": 20.2, "r²SCAN-D4": 12.6, "LC-ωPBE-D3(BJ)": 18.2, "ωB97M-V in C-PCM": 22.7}, "energy_without_thermal_terms_by_ωB97M-V_kJ_per_mol": -52.4, "centre": "Si2", "centre's_charge": 1.8, "centre's_neighbours": [{"atoms": "Si2–N5", "group": "NH(Si), which leaves", "length_ang": 1.709, "bond_order": 0.77, "charge": -1.21, "hydrogen_bonds_accepted": 0}, {"atoms": "Si2–N1", "group": "NH₂", "length_ang": 1.692, "bond_order": 0.87, "charge": -1.04, "hydrogen_bonds_accepted": 0, "angle_from_the_leaving_atom": 116}, {"atoms": "Si2–N3", "group": "NH₃", "length_ang": 1.901, "bond_order": 0.48, "charge": -0.77, "hydrogen_bonds_accepted": 0, "angle_from_the_leaving_atom": 101}, {"atoms": "Si2–O4", "group": "OH", "length_ang": 1.622, "bond_order": 0.81, "charge": -0.94, "hydrogen_bonds_accepted": 0, "angle_from_the_leaving_atom": 115}, {"atoms": "Si2–O9", "group": "OH₂", "length_ang": 2.467, "bond_order": 0.16, "charge": -0.78, "hydrogen_bonds_accepted": 0, "angle_from_the_leaving_atom": 85}]}, {"point": "intermediate 1", "what": "an adduct", "molecules": "Si₂H₁₂N₃O₂⁺ + F⁻ + 3 H₂O", "free_energy_at_25_C_kJ_per_mol": {"ωB97M-V": 2.5, "PBE0-D3(BJ)": 2.2, "r²SCAN-D4": -7.3, "LC-ωPBE-D3(BJ)": 0.0, "ωB97M-V in C-PCM": 9.1}, "energy_without_thermal_terms_by_ωB97M-V_kJ_per_mol": -79.2, "centre": "Si2", "centre's_charge": 1.76, "centre's_neighbours": [{"atoms": "Si2–N5", "group": "NH(Si), which leaves", "length_ang": 1.739, "bond_order": 0.73, "charge": -1.2, "hydrogen_bonds_accepted": 0}, {"atoms": "Si2–N1", "group": "NH₂", "length_ang": 1.717, "bond_order": 0.81, "charge": -1.05, "hydrogen_bonds_accepted": 0, "angle_from_the_leaving_atom": 123}, {"atoms": "Si2–N3", "group": "NH₃", "length_ang": 1.978, "bond_order": 0.43, "charge": -0.76, "hydrogen_bonds_accepted": 0, "angle_from_the_leaving_atom": 91}, {"atoms": "Si2–O4", "group": "OH", "length_ang": 1.658, "bond_order": 0.74, "charge": -0.95, "hydrogen_bonds_accepted": 0, "angle_from_the_leaving_atom": 117}, {"atoms": "Si2–O9", "group": "OH₂", "length_ang": 1.891, "bond_order": 0.41, "charge": -0.71, "hydrogen_bonds_accepted": 0, "angle_from_the_leaving_atom": 89}]}, {"point": "saddle 2", "what": "Between the two ends of its descents, H25 moves from O9 to F8.", "unstable_mode_per_cm": "52i", "that_mode_mostly_changes": ["O9–H25", "F8–H25"], "free_energy_at_25_C_kJ_per_mol": {"ωB97M-V": -2.0, "PBE0-D3(BJ)": -3.4, "r²SCAN-D4": -9.9, "LC-ωPBE-D3(BJ)": -7.4, "ωB97M-V in C-PCM": 7.6}, "energy_without_thermal_terms_by_ωB97M-V_kJ_per_mol": -70.2, "note": "By ωB97M-V, with the thermal terms, it lies under a neighbouring minimum, and so is no barrier from that side.", "centre": "Si2", "centre's_charge": 1.76, "centre's_neighbours": [{"atoms": "Si2–N5", "group": "NH(Si), which leaves", "length_ang": 1.732, "bond_order": 0.76, "charge": -1.18, "hydrogen_bonds_accepted": 0}, {"atoms": "Si2–N1", "group": "NH₂", "length_ang": 1.748, "bond_order": 0.74, "charge": -1.01, "hydrogen_bonds_accepted": 1, "angle_from_the_leaving_atom": 120}, {"atoms": "Si2–N3", "group": "NH₃", "length_ang": 1.964, "bond_order": 0.45, "charge": -0.77, "hydrogen_bonds_accepted": 0, "angle_from_the_leaving_atom": 90}, {"atoms": "Si2–O4", "group": "OH", "length_ang": 1.674, "bond_order": 0.71, "charge": -0.92, "hydrogen_bonds_accepted": 0, "angle_from_the_leaving_atom": 119}, {"atoms": "Si2–O9", "group": "OH₂", "length_ang": 1.85, "bond_order": 0.45, "charge": -0.77, "hydrogen_bonds_accepted": 0, "angle_from_the_leaving_atom": 90}], "other_changing_bonds": [{"atoms": "F8–H25", "length_ang": 1.142, "bond_order": 0.4}, {"atoms": "O9–H25", "length_ang": 1.199, "bond_order": 0.42}]}, {"point": "intermediate 2", "what": "an adduct", "molecules": "Si₂H₁₁N₃O₂ + HF + 3 H₂O", "free_energy_at_25_C_kJ_per_mol": {"ωB97M-V": -6.9, "PBE0-D3(BJ)": -8.5, "r²SCAN-D4": -13.7, "LC-ωPBE-D3(BJ)": -11.8, "ωB97M-V in C-PCM": -1.0}, "energy_without_thermal_terms_by_ωB97M-V_kJ_per_mol": -79.0, "centre": "Si2", "centre's_charge": 1.77, "centre's_neighbours": [{"atoms": "Si2–N5", "group": "NH(Si), which leaves", "length_ang": 1.735, "bond_order": 0.75, "charge": -1.19, "hydrogen_bonds_accepted": 0}, {"atoms": "Si2–N1", "group": "NH₂", "length_ang": 1.747, "bond_order": 0.75, "charge": -1.0, "hydrogen_bonds_accepted": 1, "angle_from_the_leaving_atom": 121}, {"atoms": "Si2–N3", "group": "NH₃", "length_ang": 2.021, "bond_order": 0.41, "charge": -0.76, "hydrogen_bonds_accepted": 0, "angle_from_the_leaving_atom": 89}, {"atoms": "Si2–O4", "group": "OH", "length_ang": 1.693, "bond_order": 0.67, "charge": -0.88, "hydrogen_bonds_accepted": 1, "angle_from_the_leaving_atom": 118}, {"atoms": "Si2–O9", "group": "OH", "length_ang": 1.77, "bond_order": 0.53, "charge": -0.83, "hydrogen_bonds_accepted": 1, "angle_from_the_leaving_atom": 93}]}, {"point": "saddle 3", "what": "Between the two ends of its descents, H17 moves from O7 to N5 and H22 moves from F8 to O7.", "unstable_mode_per_cm": "916i", "that_mode_mostly_changes": ["N5–H17", "O7–H17"], "free_energy_at_25_C_kJ_per_mol": {"ωB97M-V": 20.5, "PBE0-D3(BJ)": 13.0, "r²SCAN-D4": 1.7, "LC-ωPBE-D3(BJ)": 14.4, "ωB97M-V in C-PCM": 29.4}, "energy_without_thermal_terms_by_ωB97M-V_kJ_per_mol": -59.4, "centre": "Si2", "centre's_charge": 1.77, "centre's_neighbours": [{"atoms": "Si2–N5", "group": "NH(Si), which leaves", "length_ang": 1.824, "bond_order": 0.58, "charge": -1.08, "hydrogen_bonds_accepted": 1}, {"atoms": "Si2–N1", "group": "NH₃", "length_ang": 2.049, "bond_order": 0.4, "charge": -0.78, "hydrogen_bonds_accepted": 0, "angle_from_the_leaving_atom": 86}, {"atoms": "Si2–N3", "group": "NH₂", "length_ang": 1.71, "bond_order": 0.85, "charge": -1.03, "hydrogen_bonds_accepted": 0, "angle_from_the_leaving_atom": 120}, {"atoms": "Si2–O4", "group": "OH", "length_ang": 1.68, "bond_order": 0.7, "charge": -0.9, "hydrogen_bonds_accepted": 1, "angle_from_the_leaving_atom": 113}, {"atoms": "Si2–O11", "group": "OH", "length_ang": 1.732, "bond_order": 0.59, "charge": -0.93, "hydrogen_bonds_accepted": 0, "angle_from_the_leaving_atom": 92}], "other_changing_bonds": [{"atoms": "N5–H17", "length_ang": 1.342, "bond_order": 0.38}, {"atoms": "O7–H17", "length_ang": 1.187, "bond_order": 0.46}, {"atoms": "O7–H22", "length_ang": 1.043, "bond_order": 0.62}, {"atoms": "F8–H22", "length_ang": 1.411, "bond_order": 0.21}]}, {"point": "intermediate 3", "what": "an adduct", "molecules": "Si₂H₁₂N₃O₂⁺ + F⁻ + 3 H₂O", "free_energy_at_25_C_kJ_per_mol": {"ωB97M-V": -31.4, "PBE0-D3(BJ)": -30.7, "r²SCAN-D4": -38.1, "LC-ωPBE-D3(BJ)": -35.7, "ωB97M-V in C-PCM": -20.5}, "energy_without_thermal_terms_by_ωB97M-V_kJ_per_mol": -106.1, "centre": "Si2", "centre's_charge": 1.79, "centre's_neighbours": [{"atoms": "Si2–N5", "group": "NH₂(Si), which leaves", "length_ang": 2.027, "bond_order": 0.41, "charge": -0.94, "hydrogen_bonds_accepted": 0}, {"atoms": "Si2–N1", "group": "NH₃", "length_ang": 1.974, "bond_order": 0.43, "charge": -0.76, "hydrogen_bonds_accepted": 0, "angle_from_the_leaving_atom": 178}, {"atoms": "Si2–N3", "group": "NH₂", "length_ang": 1.708, "bond_order": 0.85, "charge": -1.04, "hydrogen_bonds_accepted": 0, "angle_from_the_leaving_atom": 89}, {"atoms": "Si2–O4", "group": "OH", "length_ang": 1.66, "bond_order": 0.69, "charge": -0.95, "hydrogen_bonds_accepted": 0, "angle_from_the_leaving_atom": 91}, {"atoms": "Si2–O10", "group": "OH", "length_ang": 1.656, "bond_order": 0.75, "charge": -0.95, "hydrogen_bonds_accepted": 0, "angle_from_the_leaving_atom": 92}], "imaginary_modes_counted_as_real_per_cm": ["30i"]}, {"point": "saddle 4", "what": "Between the two ends of its descents, Si2–N5 breaks.", "unstable_mode_per_cm": "35i", "that_mode_mostly_changes": ["Si2–N5"], "free_energy_at_25_C_kJ_per_mol": {"ωB97M-V": -8.8, "PBE0-D3(BJ)": -8.5, "r²SCAN-D4": -18.3, "LC-ωPBE-D3(BJ)": -8.1, "ωB97M-V in C-PCM": -0.4}, "energy_without_thermal_terms_by_ωB97M-V_kJ_per_mol": -84.1, "centre": "Si2", "centre's_charge": 1.85, "centre's_neighbours": [{"atoms": "Si2–N5", "group": "NH₂(Si), which leaves", "length_ang": 2.76, "bond_order": 0.12, "charge": -1.01, "hydrogen_bonds_accepted": 0}, {"atoms": "Si2–N1", "group": "NH₃", "length_ang": 1.855, "bond_order": 0.53, "charge": -0.79, "hydrogen_bonds_accepted": 0, "angle_from_the_leaving_atom": 177}, {"atoms": "Si2–N3", "group": "NH₂", "length_ang": 1.712, "bond_order": 0.81, "charge": -1.03, "hydrogen_bonds_accepted": 1, "angle_from_the_leaving_atom": 81}, {"atoms": "Si2–O4", "group": "OH", "length_ang": 1.639, "bond_order": 0.77, "charge": -0.89, "hydrogen_bonds_accepted": 0, "angle_from_the_leaving_atom": 82}, {"atoms": "Si2–O11", "group": "OH", "length_ang": 1.61, "bond_order": 0.82, "charge": -0.94, "hydrogen_bonds_accepted": 0, "angle_from_the_leaving_atom": 82}]}, {"point": "the products' complex", "molecules": "SiH₉N₂O₃⁺ + SiH₅N + F⁻ + 2 H₂O", "free_energy_at_25_C_kJ_per_mol": {"ωB97M-V": -76.3, "PBE0-D3(BJ)": -73.5, "r²SCAN-D4": -85.5, "LC-ωPBE-D3(BJ)": -78.5, "ωB97M-V in C-PCM": -68.2}, "energy_without_thermal_terms_by_ωB97M-V_kJ_per_mol": -158.4, "centre": "Si2", "centre's_charge": 1.84, "centre's_neighbours": [{"atoms": "Si2–N5", "group": "NH₂(Si), which leaves", "length_ang": 3.97, "bond_order": 0, "charge": -1.02, "hydrogen_bonds_accepted": 1}, {"atoms": "Si2–N1", "group": "NH₃", "length_ang": 1.929, "bond_order": 0.46, "charge": -0.77, "hydrogen_bonds_accepted": 0}, {"atoms": "Si2–N3", "group": "NH₃", "length_ang": 1.956, "bond_order": 0.46, "charge": -0.77, "hydrogen_bonds_accepted": 0}, {"atoms": "Si2–O4", "group": "OH", "length_ang": 1.67, "bond_order": 0.71, "charge": -0.92, "hydrogen_bonds_accepted": 0}, {"atoms": "Si2–O7", "group": "OH", "length_ang": 1.643, "bond_order": 0.76, "charge": -0.95, "hydrogen_bonds_accepted": 0}, {"atoms": "Si2–O10", "group": "OH", "length_ang": 1.671, "bond_order": 0.7, "charge": -0.92, "hydrogen_bonds_accepted": 0}]}], "other_minima": [{"point": "intermediate 4", "what": "an adduct", "molecules": "Si₂H₁₂N₃O₂⁺ + F⁻ + 3 H₂O", "free_energy_at_25_C_kJ_per_mol": {"ωB97M-V": -37.5, "PBE0-D3(BJ)": -36.6, "r²SCAN-D4": -45.5, "LC-ωPBE-D3(BJ)": -39.2, "ωB97M-V in C-PCM": -29.1}, "energy_without_thermal_terms_by_ωB97M-V_kJ_per_mol": -124.2, "centre": "Si2", "centre's_charge": 1.8, "centre's_neighbours": [{"atoms": "Si2–N5", "group": "NH(Si), which leaves", "length_ang": 1.723, "bond_order": 0.81, "charge": -1.18, "hydrogen_bonds_accepted": 0}, {"atoms": "Si2–N1", "group": "NH₃", "length_ang": 2.008, "bond_order": 0.42, "charge": -0.76, "hydrogen_bonds_accepted": 0, "angle_from_the_leaving_atom": 90}, {"atoms": "Si2–N3", "group": "NH₃", "length_ang": 1.975, "bond_order": 0.43, "charge": -0.76, "hydrogen_bonds_accepted": 0, "angle_from_the_leaving_atom": 92}, {"atoms": "Si2–O4", "group": "OH", "length_ang": 1.669, "bond_order": 0.7, "charge": -0.91, "hydrogen_bonds_accepted": 1, "angle_from_the_leaving_atom": 122}, {"atoms": "Si2–O10", "group": "OH", "length_ang": 1.653, "bond_order": 0.73, "charge": -0.97, "hydrogen_bonds_accepted": 0, "angle_from_the_leaving_atom": 120}]}, {"point": "intermediate 5", "what": "an adduct", "molecules": "Si₂H₁₀N₃OF + 4 H₂O", "free_energy_at_25_C_kJ_per_mol": {"ωB97M-V": -44.6, "PBE0-D3(BJ)": -41.7, "r²SCAN-D4": -47.3, "LC-ωPBE-D3(BJ)": -43.4, "ωB97M-V in C-PCM": -38.5}, "energy_without_thermal_terms_by_ωB97M-V_kJ_per_mol": -120.3, "centre": "Si2", "centre's_charge": 1.81, "centre's_neighbours": [{"atoms": "Si2–N5", "group": "NH(Si), which leaves", "length_ang": 1.733, "bond_order": 0.75, "charge": -1.19, "hydrogen_bonds_accepted": 0}, {"atoms": "Si2–N1", "group": "NH₂", "length_ang": 1.749, "bond_order": 0.74, "charge": -1.01, "hydrogen_bonds_accepted": 1, "angle_from_the_leaving_atom": 121}, {"atoms": "Si2–N3", "group": "NH₃", "length_ang": 1.959, "bond_order": 0.45, "charge": -0.78, "hydrogen_bonds_accepted": 0, "angle_from_the_leaving_atom": 90}, {"atoms": "Si2–O4", "group": "OH", "length_ang": 1.696, "bond_order": 0.67, "charge": -0.88, "hydrogen_bonds_accepted": 1, "angle_from_the_leaving_atom": 119}, {"atoms": "Si2–F8", "group": "F", "length_ang": 1.731, "bond_order": 0.47, "charge": -0.64, "hydrogen_bonds_accepted": 0, "angle_from_the_leaving_atom": 90}]}, {"point": "intermediate 6", "what": "an adduct", "molecules": "Si₂H₁₂N₃O₂F + 3 H₂O", "free_energy_at_25_C_kJ_per_mol": {"ωB97M-V": -55.2, "PBE0-D3(BJ)": -48.7, "r²SCAN-D4": -60.2, "LC-ωPBE-D3(BJ)": -56.3, "ωB97M-V in C-PCM": -42.2}, "energy_without_thermal_terms_by_ωB97M-V_kJ_per_mol": -140.2, "centre": "Si2", "centre's_charge": 1.79, "centre's_neighbours": [{"atoms": "Si2–N5", "group": "NH(Si), which leaves", "length_ang": 1.834, "bond_order": 0.61, "charge": -1.16, "hydrogen_bonds_accepted": 1}, {"atoms": "Si2–N1", "group": "NH₃", "length_ang": 1.968, "bond_order": 0.44, "charge": -0.75, "hydrogen_bonds_accepted": 0, "angle_from_the_leaving_atom": 91}, {"atoms": "Si2–N3", "group": "NH₃", "length_ang": 1.981, "bond_order": 0.43, "charge": -0.74, "hydrogen_bonds_accepted": 0, "angle_from_the_leaving_atom": 90}, {"atoms": "Si2–O4", "group": "OH", "length_ang": 1.738, "bond_order": 0.59, "charge": -0.9, "hydrogen_bonds_accepted": 1, "angle_from_the_leaving_atom": 94}, {"atoms": "Si2–F8", "group": "F", "length_ang": 1.738, "bond_order": 0.47, "charge": -0.64, "hydrogen_bonds_accepted": 0, "angle_from_the_leaving_atom": 89}, {"atoms": "Si2–O10", "group": "OH", "length_ang": 1.76, "bond_order": 0.57, "charge": -0.9, "hydrogen_bonds_accepted": 1, "angle_from_the_leaving_atom": 178}]}], "ways_into_side_wells": [{"from": "the reactants' complex", "to": "intermediate 5", "point": "saddle 5", "what": "Between the two ends of its descents, Si2–F8 forms.", "unstable_mode_per_cm": "88i", "that_mode_mostly_changes": ["Si2–F8"], "free_energy_at_25_C_kJ_per_mol": {"PBE0-D3(BJ)": 24.3, "r²SCAN-D4": 14.8, "LC-ωPBE-D3(BJ)": 20.1, "ωB97M-V in C-PCM": 27.0}, "energy_without_thermal_terms_by_ωB97M-V_kJ_per_mol": -51.1, "centre": "Si2", "centre's_charge": 1.8, "centre's_neighbours": [{"atoms": "Si2–N5", "group": "NH(Si), which leaves", "length_ang": 1.705, "bond_order": 0.79, "charge": -1.19, "hydrogen_bonds_accepted": 0}, {"atoms": "Si2–N1", "group": "NH₃", "length_ang": 1.863, "bond_order": 0.53, "charge": -0.78, "hydrogen_bonds_accepted": 0, "angle_from_the_leaving_atom": 101}, {"atoms": "Si2–N3", "group": "NH₂", "length_ang": 1.695, "bond_order": 0.86, "charge": -1.04, "hydrogen_bonds_accepted": 0, "angle_from_the_leaving_atom": 119}, {"atoms": "Si2–O4", "group": "OH", "length_ang": 1.632, "bond_order": 0.79, "charge": -0.92, "hydrogen_bonds_accepted": 0, "angle_from_the_leaving_atom": 112}, {"atoms": "Si2–F8", "group": "F", "length_ang": 2.579, "bond_order": 0.1, "charge": -0.7, "hydrogen_bonds_accepted": 2, "angle_from_the_leaving_atom": 82}]}, {"from": "intermediate 2", "to": "intermediate 4", "point": "saddle 6", "what": "Between the two ends of its descents, H26 moves from O10 to N3 and H28 moves from F8 to O10.", "unstable_mode_per_cm": "641i", "that_mode_mostly_changes": ["N3–H26", "O10–H26", "O10–H28", "F8–H28"], "free_energy_at_25_C_kJ_per_mol": {"ωB97M-V": 2.2, "PBE0-D3(BJ)": -3.9, "r²SCAN-D4": -12.9, "LC-ωPBE-D3(BJ)": -1.3, "ωB97M-V in C-PCM": 5.6}, "energy_without_thermal_terms_by_ωB97M-V_kJ_per_mol": -66.0, "centre": "Si2", "centre's_charge": 1.78, "centre's_neighbours": [{"atoms": "Si2–N5", "group": "NH(Si), which leaves", "length_ang": 1.735, "bond_order": 0.76, "charge": -1.18, "hydrogen_bonds_accepted": 0}, {"atoms": "Si2–N1", "group": "NH₃", "length_ang": 2.038, "bond_order": 0.39, "charge": -0.77, "hydrogen_bonds_accepted": 0, "angle_from_the_leaving_atom": 88}, {"atoms": "Si2–N3", "group": "NH₂", "length_ang": 1.798, "bond_order": 0.63, "charge": -0.94, "hydrogen_bonds_accepted": 1, "angle_from_the_leaving_atom": 120}, {"atoms": "Si2–O4", "group": "OH", "length_ang": 1.733, "bond_order": 0.6, "charge": -0.94, "hydrogen_bonds_accepted": 0, "angle_from_the_leaving_atom": 92}, {"atoms": "Si2–O9", "group": "OH", "length_ang": 1.68, "bond_order": 0.71, "charge": -0.94, "hydrogen_bonds_accepted": 0, "angle_from_the_leaving_atom": 123}], "other_changing_bonds": [{"atoms": "N3–H26", "length_ang": 1.413, "bond_order": 0.33}, {"atoms": "F8–H28", "length_ang": 1.108, "bond_order": 0.44}, {"atoms": "O10–H26", "length_ang": 1.129, "bond_order": 0.52}, {"atoms": "O10–H28", "length_ang": 1.248, "bond_order": 0.39}]}, {"from": "intermediate 4", "to": "intermediate 6", "point": "saddle 7", "what": "Between the two ends of its descents, Si2–F8 forms.", "unstable_mode_per_cm": "113i", "that_mode_mostly_changes": ["Si2–F8"], "free_energy_at_25_C_kJ_per_mol": {"ωB97M-V": -10.2, "PBE0-D3(BJ)": -4.1, "r²SCAN-D4": -15.5, "LC-ωPBE-D3(BJ)": -11.3, "ωB97M-V in C-PCM": -0.5}, "energy_without_thermal_terms_by_ωB97M-V_kJ_per_mol": -86.3, "centre": "Si2", "centre's_charge": 1.8, "centre's_neighbours": [{"atoms": "Si2–N5", "group": "NH(Si), which leaves", "length_ang": 1.73, "bond_order": 0.73, "charge": -1.2, "hydrogen_bonds_accepted": 0}, {"atoms": "Si2–N1", "group": "NH₃", "length_ang": 1.968, "bond_order": 0.44, "charge": -0.75, "hydrogen_bonds_accepted": 0, "angle_from_the_leaving_atom": 98}, {"atoms": "Si2–N3", "group": "NH₃", "length_ang": 1.963, "bond_order": 0.44, "charge": -0.76, "hydrogen_bonds_accepted": 0, "angle_from_the_leaving_atom": 98}, {"atoms": "Si2–O4", "group": "OH", "length_ang": 1.689, "bond_order": 0.69, "charge": -0.89, "hydrogen_bonds_accepted": 1, "angle_from_the_leaving_atom": 104}, {"atoms": "Si2–F8", "group": "F", "length_ang": 2.543, "bond_order": 0.12, "charge": -0.69, "hydrogen_bonds_accepted": 2, "angle_from_the_leaving_atom": 173}, {"atoms": "Si2–O10", "group": "OH", "length_ang": 1.692, "bond_order": 0.67, "charge": -0.93, "hydrogen_bonds_accepted": 0, "angle_from_the_leaving_atom": 101}], "other_imaginary_modes_counted_as_real_per_cm": ["43i"]}], "net_reaction": {"about": "That bond's reaction with the neutral reagent, between separate molecules in the continuum with no explicit water, each at 1 mol/L but for water, which is pure. Against eight measured equilibria, ωB97M-V's net reactions are 28 kJ/mol (109%) too favourable for the four in which HF replaces a borate's OH, and 6 (47%) off on average for the rest.", "smiles": "N[Si](N)(O)N[SiH3] + O >> N[SiH3] + N[Si](N)(O)O", "free_energy_at_25_C_kJ_per_mol": {"ωB97M-V": -39.7, "PBE0-D3(BJ)": -37.1, "r²SCAN-D4": -42.0, "LC-ωPBE-D3(BJ)": -36.2, "CCSD(T)": -38.1, "ωB97M-V in C-PCM": -42.7}, "energy_without_thermal_terms_by_ωB97M-V_kJ_per_mol": -24.9}, "other_saddles_or_held_points": {"about": "These are the structures' own B3LYP-D4 energies, with no thermal terms, above the reactants' complex. None is on the paths above.", "list": [{"between": ["the products' complex", "an adduct"], "is_a_saddle": true, "energy_kJ_per_mol": 23.0, "changing_bonds_ang": ["Si–N 2.50"]}, {"between": ["an adduct", "an adduct"], "is_a_saddle": true, "energy_kJ_per_mol": 29.7, "changing_bonds_ang": ["N–H 1.27", "O–H 1.25"]}, {"between": ["the reactants' complex", "intermediate 2"], "is_a_saddle": true, "energy_kJ_per_mol": 38.2, "changing_bonds_ang": ["Si–O 2.36"]}, {"between": ["intermediate 4", "an adduct"], "is_a_saddle": true, "energy_kJ_per_mol": 39.4, "changing_bonds_ang": ["F–H 1.13", "O–H 1.19", "O–H 1.39", "O–H 1.23", "O–H 1.22", "O–H 1.08"]}, {"between": ["intermediate 3", "a side reaction's product"], "is_a_saddle": true, "energy_kJ_per_mol": 52.4, "changing_bonds_ang": ["Si–F 2.60", "N–Si 3.12"]}]}, "starts_in_the_search": 9706, "series": ["Si–NHSiH₃, with NH₂ or OH on the centre, in which what changes is the number of OH groups on the centre", "Si(NH₂)₂(OH)–NHSiH₃ with each etchant"], "structures_ang": {"the separate cluster": ["N -0.468 0.579 2.081", "Si -0.015 0.574 0.437", "N 1.290 1.677 0.331", "O -1.118 1.071 -0.710", "N 0.180 -1.072 -0.034", "Si -0.251 -1.839 -1.521", "H -0.494 1.441 2.620", "H -1.112 -0.114 2.453", "H 1.650 1.953 -0.581", "H 2.042 1.643 1.017", "H -1.260 2.024 -0.802", "H 0.674 -1.667 0.631", "H -1.722 -1.955 -1.709", "H 0.326 -3.207 -1.509", "H 0.279 -1.109 -2.703"], "the reactants' complex": ["N -0.043 0.425 1.469", "Si -0.739 0.653 -0.076", "N 0.228 -0.509 -1.093", "O -2.291 0.251 -0.339", "N -0.560 2.253 -0.601", "Si -1.591 3.189 -1.645", "O 2.611 1.513 1.413", "F -0.360 -2.942 -0.244", "O -2.830 -2.317 0.071", "O 1.848 -2.797 1.133", "O 2.984 -0.681 -0.289", "H 0.172 -0.532 1.758", "H -0.480 0.919 2.249", "H 0.050 -0.388 -2.096", "H -0.015 -1.517 -0.844", "H -2.578 -0.700 -0.206", "H 0.276 2.738 -0.271", "H -2.826 3.645 -0.958", "H -1.997 2.387 -2.825", "H -0.820 4.376 -2.083", "H 1.682 1.188 1.522", "H 3.009 1.441 2.294", "H 0.976 -2.889 0.658", "H -3.355 -2.729 -0.631", "H -1.896 -2.662 -0.052", "H 1.617 -2.536 2.037", "H 1.261 -0.435 -0.943", "H 2.995 0.089 0.322", "H 2.674 -1.434 0.267"], "saddle 1": ["N -0.856 1.025 -2.012", "Si -0.180 1.244 -0.477", "N -0.590 3.097 -0.374", "O -0.904 0.867 0.925", "N 1.527 1.283 -0.405", "Si 2.650 1.236 -1.720", "O -1.923 -2.524 2.566", "F -0.034 -0.767 2.635", "O 0.088 -1.187 -0.796", "O -2.289 -2.428 -0.132", "O 1.844 -1.868 1.246", "H -0.207 3.636 -1.160", "H -1.415 1.735 -2.477", "H -1.599 3.289 -0.345", "H -0.193 3.506 0.480", "H -0.538 0.181 1.571", "H 1.936 1.176 0.524", "H 3.998 1.542 -1.180", "H 2.710 -0.085 -2.402", "H 2.288 2.246 -2.746", "H -1.202 -1.835 2.649", "H -2.670 -2.176 3.075", "H -0.911 0.118 -2.462", "H 0.751 -1.504 -0.141", "H -0.747 -1.664 -0.573", "H -2.219 -2.510 0.854", "H -2.362 -3.339 -0.456", "H 1.160 -1.483 1.864", "H 1.887 -2.810 1.467"], "intermediate 1": ["N -1.391 0.852 -1.521", "Si -0.077 1.089 -0.440", "N -0.375 3.043 -0.516", "O -0.350 1.203 1.191", "N 1.565 1.274 -0.981", "Si 2.540 0.181 -1.894", "O -2.292 -2.126 2.368", "F -0.222 -0.725 2.954", "O 0.187 -0.782 -0.423", "O -1.895 -2.328 -0.282", "O 1.595 -1.771 1.522", "H -0.263 3.436 -1.456", "H -1.873 1.613 -1.989", "H -1.316 3.293 -0.198", "H 0.274 3.550 0.095", "H -0.298 0.418 1.798", "H 1.962 2.210 -0.916", "H 3.683 0.960 -2.439", "H 3.102 -0.938 -1.093", "H 1.803 -0.427 -3.033", "H -1.506 -1.561 2.638", "H -3.076 -1.604 2.595", "H -1.592 -0.042 -1.959", "H 0.816 -1.152 0.282", "H -0.629 -1.387 -0.406", "H -2.101 -2.303 0.694", "H -1.668 -3.250 -0.475", "H 0.953 -1.393 2.199", "H 2.443 -1.331 1.685"], "saddle 2": ["N -1.423 -0.159 -0.009", "Si 0.204 0.209 0.515", "N -0.146 2.122 0.241", "O 0.514 0.578 2.119", "N 1.498 0.269 -0.633", "Si 2.661 -0.952 -1.009", "O -1.271 -0.203 -2.812", "F 0.462 -2.211 3.070", "O 0.560 -1.580 0.822", "O -0.696 2.490 -2.635", "O -2.130 -1.494 3.561", "H -0.358 2.350 -0.748", "H -2.136 0.565 0.068", "H -0.930 2.458 0.808", "H 0.663 2.688 0.512", "H 0.634 -0.166 2.729", "H 1.637 1.138 -1.146", "H 2.064 -2.183 -1.592", "H 3.574 -0.369 -2.027", "H 3.487 -1.367 0.155", "H -1.358 -0.275 -1.820", "H -2.158 -0.380 -3.159", "H -1.824 -1.042 0.304", "H 0.154 -2.230 0.229", "H 0.514 -1.976 1.953", "H -0.893 1.535 -2.803", "H 0.124 2.664 -3.121", "H -1.199 -1.772 3.417", "H -2.229 -0.704 3.010"], "intermediate 2": ["N -1.963 -0.224 -0.492", "Si -0.552 0.328 0.378", "N -1.226 2.219 0.135", "O -0.636 0.692 2.029", "N 0.893 0.776 -0.471", "Si 2.371 -0.115 -0.518", "O 1.131 2.739 2.712", "F 0.196 -2.087 2.928", "O 0.036 -1.312 0.693", "O -1.062 -1.112 -2.994", "O -0.175 -3.132 -1.337", "H -1.352 2.483 -0.847", "H -2.756 0.400 -0.630", "H -2.128 2.362 0.598", "H -0.582 2.903 0.545", "H -0.441 -0.045 2.630", "H 0.953 1.701 -0.893", "H 3.365 0.748 -1.212", "H 2.914 -0.434 0.829", "H 2.285 -1.391 -1.274", "H 1.860 2.611 2.086", "H 0.509 2.004 2.508", "H -2.312 -1.149 -0.242", "H 0.140 -1.809 1.921", "H -0.039 -1.997 -0.018", "H -1.391 -0.682 -2.155", "H -0.327 -0.553 -3.288", "H -0.426 -2.490 -2.046", "H 0.715 -3.433 -1.574"], "saddle 3": ["N 1.478 1.116 0.700", "Si 1.039 -0.679 -0.185", "N 2.726 -0.929 -0.319", "O 0.087 -1.046 1.149", "N 0.165 0.303 -1.450", "Si -0.169 -0.474 -3.009", "O -1.999 1.094 -0.412", "F -1.028 2.459 1.375", "O -2.604 -1.302 0.663", "O -0.617 0.648 3.178", "O 0.656 -2.172 -0.974", "H 2.092 1.699 0.123", "H 0.639 1.683 0.911", "H 3.451 -0.273 -0.051", "H 3.098 -1.783 -0.722", "H -0.034 -0.414 1.898", "H -1.004 0.700 -0.924", "H 1.020 -1.119 -3.608", "H -1.295 -1.421 -2.883", "H -0.592 0.630 -3.912", "H -2.392 0.283 0.012", "H -1.652 1.701 0.362", "H 0.594 1.221 -1.610", "H 0.068 0.961 3.787", "H -3.082 -1.334 1.505", "H -0.159 -2.595 -0.671", "H -1.647 -1.359 0.904", "H 1.967 0.982 1.590", "H -0.807 1.419 2.572"], "intermediate 3": ["N 1.220 2.705 1.254", "Si 0.175 1.070 0.889", "N -0.629 1.268 2.383", "O -0.505 1.754 -0.461", "N -0.861 -0.644 0.583", "Si -2.406 -0.478 -0.314", "O 0.664 1.206 -2.829", "F 1.327 -2.041 -0.439", "O 0.879 -3.944 1.314", "O 1.620 0.292 0.666", "O 0.731 -1.512 -2.901", "H 1.823 2.626 2.079", "H 0.630 3.532 1.392", "H -1.343 0.644 2.745", "H -0.482 2.063 2.998", "H -0.083 1.567 -1.340", "H -1.012 -1.122 1.480", "H -3.178 0.643 0.256", "H -2.101 -0.290 -1.744", "H -3.161 -1.741 -0.130", "H 1.835 2.915 0.463", "H 0.666 0.215 -2.905", "H -0.222 -1.286 0.072", "H 0.145 1.518 -3.585", "H 0.803 -3.483 2.162", "H 1.062 -3.226 0.654", "H 1.601 -0.620 0.272", "H 0.956 -1.762 -1.961", "H -0.156 -1.872 -3.053"], "saddle 4": ["N 2.301 -1.299 0.867", "Si 1.195 0.108 0.376", "N 0.094 0.045 1.686", "O 2.388 1.230 0.320", "N -0.373 2.289 -0.257", "Si -0.151 2.807 -1.907", "O -3.045 0.816 -0.364", "F -1.673 -1.149 -1.399", "O -1.561 -2.256 0.991", "O 0.763 -3.685 0.892", "O 0.673 -0.386 -1.065", "H 3.076 -1.412 0.203", "H 2.732 -1.177 1.792", "H -0.585 0.796 1.792", "H 0.483 -0.190 2.601", "H 2.144 2.151 0.157", "H -1.304 1.879 -0.105", "H 1.300 2.979 -2.168", "H -0.707 1.764 -2.797", "H -0.818 4.101 -2.224", "H -3.542 1.251 -1.072", "H -2.564 0.067 -0.808", "H -0.222 3.009 0.454", "H 0.825 -4.147 0.041", "H -1.701 -1.951 0.057", "H -0.294 -0.681 -1.216", "H -1.082 -1.488 1.381", "H 1.783 -2.211 0.882", "H -0.135 -3.261 0.891"], "the products' complex": ["N -1.566 1.229 0.957", "Si -1.175 -0.487 0.167", "N -0.820 -2.214 -0.681", "O -2.446 -1.102 1.059", "N 1.317 -1.675 -2.686", "Si 2.391 -0.400 -2.179", "O 0.352 -0.554 0.768", "F 1.476 1.338 2.079", "O 0.723 3.088 0.320", "O -1.505 0.218 -1.312", "O -0.501 1.399 3.764", "H -1.449 1.228 1.983", "H -2.528 1.520 0.761", "H -0.510 -2.915 -0.001", "H -1.620 -2.619 -1.179", "H -2.653 -2.044 0.982", "H -1.405 -0.311 -2.115", "H 3.444 -0.061 -3.179", "H 1.585 0.817 -1.938", "H 3.070 -0.840 -0.938", "H 1.752 -2.588 -2.835", "H 0.771 0.204 1.272", "H -0.500 0.560 4.247", "H 1.089 2.484 1.024", "H 0.646 3.955 0.743", "H -0.046 -2.107 -1.375", "H 0.737 -1.467 -3.502", "H -0.945 1.972 0.599", "H 0.318 1.371 3.194"], "intermediate 4": ["N -1.141 2.191 -0.602", "Si 0.218 0.750 -0.278", "N 1.482 -0.732 0.050", "O -0.875 -0.380 -0.837", "N 1.317 1.551 -1.335", "Si 2.895 1.178 -1.952", "O -0.046 -2.316 2.075", "F -1.527 -0.268 2.616", "O -0.856 -3.167 -0.469", "O 0.213 1.125 1.332", "O -3.130 0.069 0.616", "H -2.003 1.988 -0.085", "H -0.818 3.109 -0.279", "H 1.685 -1.330 -0.758", "H 2.380 -0.437 0.446", "H -1.796 -0.264 -0.497", "H -0.445 0.621 1.897", "H 3.288 2.279 -2.860", "H 2.910 -0.107 -2.699", "H 3.903 1.053 -0.866", "H -0.646 -1.568 2.362", "H 0.284 -2.726 2.887", "H -2.612 -0.110 1.453", "H -0.592 -3.084 0.472", "H -0.860 -2.229 -0.756", "H 1.054 -1.349 0.761", "H 0.979 2.436 -1.714", "H -1.411 2.295 -1.585", "H -3.851 -0.577 0.604"], "intermediate 5": ["N 0.650 2.063 0.849", "Si 0.634 0.783 -0.342", "N -1.305 0.615 -0.122", "O 0.330 1.158 -1.968", "N 0.839 -0.877 0.116", "Si 2.336 -1.713 0.297", "O -0.643 -0.839 -3.589", "F 2.342 0.941 -0.572", "O -2.332 -1.757 -1.632", "O 0.730 0.805 3.342", "O -1.749 -0.220 2.702", "H 1.458 2.683 0.829", "H -0.192 2.618 0.992", "H -1.706 -0.157 -0.682", "H -1.560 0.417 0.861", "H 1.132 1.420 -2.445", "H 1.410 0.114 3.314", "H 3.238 -1.103 1.309", "H 2.011 -3.090 0.760", "H 3.109 -1.838 -0.967", "H -1.083 -0.427 -4.347", "H -0.304 -0.085 -3.047", "H -2.411 0.238 3.242", "H -1.796 -1.491 -2.419", "H -3.254 -1.667 -1.914", "H -1.801 1.466 -0.399", "H 0.015 -1.424 0.356", "H 0.781 1.253 2.449", "H -0.878 0.114 3.028"], "intermediate 6": ["N 1.342 -0.898 1.453", "Si -0.104 -0.204 0.312", "N -1.642 0.407 -0.777", "O 0.660 1.353 0.197", "N 0.712 -0.859 -1.193", "Si 0.397 -2.431 -1.836", "O -0.809 3.674 0.040", "F -0.902 -1.735 0.510", "O -2.465 2.565 2.039", "O -0.937 0.369 1.753", "O 3.509 -0.736 -0.743", "H 1.206 -1.886 1.687", "H 1.382 -0.387 2.338", "H -2.252 -0.374 -1.033", "H -1.346 0.849 -1.651", "H 1.394 1.391 -0.431", "H -1.457 -0.336 2.163", "H -1.024 -2.716 -2.184", "H 1.175 -2.575 -3.100", "H 0.856 -3.492 -0.905", "H -0.237 2.869 0.045", "H -1.490 3.447 0.708", "H 2.546 -0.833 -0.975", "H -1.912 1.741 1.942", "H -3.351 2.306 1.747", "H -2.224 1.089 -0.284", "H 0.813 -0.161 -1.934", "H 2.265 -0.822 1.010", "H 3.891 -1.613 -0.899"], "saddle 5": ["N -2.126 0.693 1.337", "Si -0.421 0.011 1.024", "N 0.419 1.482 1.102", "O -0.369 -1.073 2.243", "N -0.643 -0.729 -0.495", "Si -0.135 -2.289 -1.042", "O -0.092 1.790 -2.452", "F 2.020 -0.694 0.584", "O 2.090 -2.156 2.633", "O 2.275 0.684 -1.589", "O -2.417 2.281 -1.025", "H -2.206 1.234 2.206", "H -2.383 1.325 0.546", "H 2.650 0.099 -2.264", "H 0.072 2.249 1.674", "H 0.484 -1.529 2.461", "H 2.183 0.115 -0.770", "H 0.072 -3.175 0.125", "H -1.196 -2.879 -1.904", "H 1.104 -2.260 -1.861", "H -0.233 1.443 -3.345", "H 0.751 1.372 -2.139", "H -2.447 3.236 -0.864", "H 2.218 -1.638 1.779", "H 2.134 -3.090 2.381", "H 1.433 1.475 1.045", "H -0.822 -0.061 -1.250", "H -2.835 -0.048 1.383", "H -1.578 2.133 -1.523"], "saddle 6": ["N -0.682 2.105 0.238", "Si -0.179 0.374 -0.712", "N -1.493 -0.398 0.242", "O 0.244 -1.104 -1.512", "N -0.531 1.157 -2.220", "Si -0.263 0.472 -3.782", "O -0.366 1.537 3.192", "F 1.281 -2.591 2.322", "O 1.266 0.578 0.120", "O -0.591 -1.171 2.489", "O 2.502 -1.931 0.043", "H -1.629 2.441 0.040", "H -0.600 2.001 1.262", "H -1.859 -1.228 -0.227", "H -2.293 0.191 0.483", "H 1.020 -1.572 -1.162", "H -0.912 2.101 -2.224", "H -0.650 1.522 -4.767", "H -1.092 -0.725 -4.080", "H 1.154 0.120 -4.058", "H -0.377 0.565 3.047", "H 0.547 1.738 3.448", "H 2.151 -2.254 0.907", "H -0.043 2.859 -0.028", "H 1.871 -0.190 0.071", "H -1.000 -0.859 1.483", "H -1.304 -1.622 2.968", "H 0.393 -1.932 2.402", "H 3.437 -2.182 0.014"], "saddle 7": ["N -0.870 2.068 -0.212", "Si 0.270 0.464 -0.173", "N 1.095 -1.247 0.323", "O -1.029 -0.432 -0.775", "N 1.232 0.801 -1.570", "Si 2.727 1.647 -1.666", "O -0.408 -2.059 2.812", "F -1.083 0.277 1.972", "O -0.812 -2.695 -2.293", "O 1.186 1.203 1.043", "O -3.318 -0.105 0.776", "H -1.470 2.104 0.619", "H -0.303 2.920 -0.209", "H 0.989 -1.948 -0.416", "H 2.097 -1.139 0.499", "H -1.915 -0.332 -0.364", "H 0.705 1.183 1.886", "H 3.165 1.645 -3.085", "H 3.796 1.016 -0.845", "H 2.624 3.061 -1.213", "H -0.707 -1.134 2.584", "H 0.115 -1.966 3.622", "H -2.544 0.027 1.393", "H -0.979 -3.434 -1.690", "H -0.919 -1.888 -1.733", "H 0.681 -1.651 1.178", "H 0.859 0.463 -2.456", "H -1.481 2.107 -1.033", "H -3.705 -0.957 1.027"]}, "run_times": ["search by a learned potential (OrbMol-v2) plus a model of solvation (29 atoms): 912 s on 32 vCPUs (AMD EPYC).", "convergence of saddles, with the descents to their ends, by B3LYP-D4 in C-PCM water, in PySCF, 14 runs (29 atoms): 406 to 1,106 s each on 8 vCPUs (AMD EPYC, Intel Xeon).", "relaxation of the lowest candidates by B3LYP-D4 in C-PCM water, in PySCF, 9 runs (29 atoms): 49 to 618 s each on 8 vCPUs (AMD EPYC, Intel Xeon).", "vibrations by B3LYP-D4 in C-PCM water, in PySCF, 16 runs (15 to 29 atoms): 123 to 1,417 s each on 16 vCPUs (AMD EPYC, Intel Xeon).", "def2-TZVPD single points in PySCF, in four functionals in SMD water, and in ωB97M-V also in C-PCM and a vacuum, 21 runs (3 to 29 atoms): 18 to 1,255 s each on 4 vCPUs (AMD EPYC, Intel Xeon).", "search by a learned potential (OrbMol-v2) plus a model of solvation, 4 runs (11 to 15 atoms): 59 to 386 s each on 16 vCPUs (AMD EPYC, Intel Xeon).", "relaxation of the lowest candidates by B3LYP-D4 in C-PCM water, in PySCF, 6 runs (3 to 15 atoms): 17 to 186 s each on 4 vCPUs (AMD EPYC).", "vibrations by B3LYP-D4 in C-PCM water, in PySCF, 5 runs (3 to 14 atoms): 7 to 233 s each on 4 vCPUs (AMD EPYC).", "search by a learned potential (OrbMol-v2) plus a model of solvation, 2 runs (3 to 7 atoms): 10 to 22 s each on 4 vCPUs (AMD EPYC)."]}